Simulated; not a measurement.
{"material": "amorphous SiO₂/largely crystalline HfO₂ with an oxide layer of 75% Ho and 25% Ce", "family": "dipole layers between amorphous silica and largely crystalline hafnia", "design": {"dopant": "Ho", "codopant": "Ce", "share": 25}, "added_cations_1e14_per_cm2": {"Ce": 1.81, "Ho": 5.44}, "method": "Learned potentials made this structure. NEP89 quenched the two films, and PET-MAD relaxed them, and then, with every mass set to 25 u, melted the middle of the stack at 5000 K, held it at 3200 K for 4.5 ps, cooled it to 1400 K in 9 ps and then to 100 K, and relaxed it. r²SCAN in our DFT code at 500 eV (PAW, Γ point, dipole correction) then relaxed it for up to 12 steps, towards 0.12 eV/Å. Atoms tagged 0 stayed where the potentials put them, and those tagged 2 moved as one body. The undoped stacks' and crystalline oxides' values were calculated beforehand in our DFT code, with the same PAW files. A threshold shift is the vacuum step of a blank, which is the same stack with a layer of HfO₂, less this stack's. The learned potential is poor for open 4f shells, so it melted Y in place of Ho, and only the DFT relaxation tells the two apart. There Ho is trivalent, with its 4f electrons held in the core, so their levels are left out of the gap.", "check_against_measurements": "This method missed its check: for six elements, differences between mean shifts were 0.32 V off, where 0.25 was allowed and predicting no change gives 0.44. That supports a large change's direction, and not its size. The other quantities are unchecked. No measured shift was compared for Ce. No measured shift was compared for Ho.", "limits": "There is no silicon channel, gate metal or fixed charge, and the layer was put at the interface by hand. The potentials have no explicit long-range electrostatics. PET-MAD's energies favour large dipoles more than r²SCAN's do, so it probably exaggerates differences between layers. The slab's free faces can set its gap. The melt's height is fixed by an assumed volume for each oxide, which the added thickness mostly repeats.", "note": "This is one small glass. Its step scatters from glass to glass by 0.6 to 1.2 V, depending on the layer, so only the mean of many is a prediction. A state's shares are as our DFT code divides it among the atoms, and another division would give other shares.", "caution": "Some of these results are doubtful; see the notes after them.", "zero_of_the_shifts": "The blank only adds HfO₂ to HfO₂, which should shift nothing, yet its vacuum step lies 0.26 ± 0.05 V from that of the stack with no layer, for an unknown cause. So the zero of these shifts is unsure by about that much, and those from the blank were mostly more negative than the measured ones.", "threshold_shift_of_all_cells_V": {"mean": -0.411, "standard_error": 0.067, "cells": 126, "mean_from_the_stack_with_no_layer": -0.133}, "r2SCAN": {"vacuum_step_hafnia_less_silica_eV": 0.859, "slab_gap_eV": 1.811, "highest_filled_state_shares": {"Si": 0.0, "O": 0.95, "Hf": 0.04, "Ho": 0.0, "Ce": 0.01}, "lowest_empty_state_shares": {"Si": 0.0, "O": 0.06, "Hf": 0.0, "Ho": 0.0, "Ce": 0.93}, "threshold_shift_V": -2.387, "largest_force_left_eV_per_angstrom": 0.103, "dopants": {"Ce": {"effective_coordination_number": 6.25, "oxygen_bond_angstrom": 2.302, "share_of_its_oxygens_on_Si": 0.21, "share_of_its_oxygens_on_Hf": 0.86}, "Ho": {"effective_coordination_number": 5.6, "oxygen_bond_angstrom": 2.26, "share_of_its_oxygens_on_Si": 0.7, "share_of_its_oxygens_on_Hf": 0.48}}, "Si_O_Si_bridges": 38, "oxygens_on_one_Si": 19, "O_O_bonds": 0}, "structure_from_the_learned_potentials": {"cell_angstrom": [10.5, 10.5, 29.0], "elements": "Si O O O O O O O O O Si O Si O O Si Si Si O O O O Si O O O O O Si O O Si O O O Si Si O O O O O O O O Si O Si O O Si Si Si O Si Si Si Si O O Si O O Si O O O Si O O Si O O O Hf Hf Hf O O Hf Hf O O O O Hf O O O Hf O O Hf O O O Hf O O Hf Hf Hf O Hf O O O O Hf O Hf O O O Hf Hf O O O O Hf O Hf O Hf O O O O Hf O O O O O O O Hf O O O O Hf Hf O Ho Ho O O O Ho O Ce Ce Ho O O O Ho O Ho O O O O", "tags": "101111111000101100001001001001001111110001001000101111111000110011000111211211111111222211121212121221211221222221112122212122121222112111211222111111111111111111111", "positions_angstrom": [[4.809, 5.216, 11.717], [1.604, 3.578, 8.468], [8.578, 10.468, 10.089], [0.304, 1.666, 9.907], [6.44, 5.247, 11.426], [7.091, 10.179, 12.308], [4.776, 8.764, 12.723], [4.04, 6.068, 10.53], [5.535, 9.458, 10.325], [5.848, 6.997, 8.83], [1.526, 3.075, 6.934], [8.261, 9.441, 5.203], [8.465, 0.43, 11.81], [1.726, 1.472, 6.869], [8.9, 5.633, 12.024], [2.811, 7.77, 16.788], [8.939, 3.014, 5.849], [4.393, 4.19, 6.876], [9.164, 0.213, 7.326], [5.529, 4.785, 5.818], [4.741, 1.535, 10.034], [5.599, 0.946, 6.032], [9.341, 0.075, 5.709], [2.585, 6.547, 15.798], [7.541, 5.536, 7.388], [2.897, 3.779, 6.271], [3.547, 1.006, 12.256], [0.413, 10.182, 5.447], [8.28, 0.438, 8.647], [1.501, 8.028, 17.836], [4.138, 5.215, 8.109], [7.196, 8.347, 5.835], [0.287, 4.244, 10.766], [7.051, 7.708, 11.723], [1.356, 8.436, 10.397], [0.918, 3.038, 14.213], [2.164, 8.865, 9.089], [0.02, 9.771, 16.229], [1.435, 9.415, 7.687], [3.192, 10.084, 5.799], [8.231, 4.339, 5.146], [9.806, 10.384, 12.484], [5.116, 2.912, 7.572], [6.744, 0.899, 8.362], [8.209, 6.601, 9.686], [7.1, 5.345, 5.828], [7.702, 2.66, 6.873], [7.386, 6.855, 8.331], [2.94, 10.156, 9.843], [7.171, 6.848, 5.148], [1.066, 3.073, 9.951], [4.311, 6.534, 8.991], [3.88, 2.212, 11.278], [8.182, 1.99, 11.866], [4.529, 10.487, 9.605], [7.691, 6.326, 11.231], [6.082, 9.007, 11.823], [1.708, 10.411, 6.43], [7.702, 8.119, 7.365], [9.097, 1.572, 5.058], [5.915, 1.798, 15.581], [4.093, 5.882, 12.978], [4.488, 10.1, 8.028], [6.295, 1.896, 7.17], [1.008, 6.221, 12.406], [3.655, 8.993, 16.169], [5.653, 8.899, 5.853], [4.717, 10.113, 6.418], [10.487, 3.394, 6.36], [4.731, 3.546, 11.782], [10.455, 5.066, 12.156], [3.242, 7.698, 8.646], [4.685, 6.009, 23.942], [1.151, 6.044, 20.081], [5.18, 5.961, 18.636], [6.124, 9.512, 22.416], [10.296, 2.448, 18.733], [7.336, 2.621, 15.556], [8.908, 2.48, 20.218], [7.781, 0.705, 19.836], [2.491, 7.726, 19.796], [0.339, 2.214, 15.522], [6.413, 0.955, 18.351], [6.365, 2.583, 20.32], [2.243, 6.011, 23.891], [0.873, 2.511, 22.41], [9.936, 9.51, 23.942], [5.009, 0.762, 22.124], [3.798, 7.426, 18.092], [10.382, 9.631, 18.264], [6.447, 9.55, 20.256], [10.258, 7.761, 22.128], [7.145, 4.64, 16.233], [5.01, 7.76, 22.129], [6.507, 4.209, 18.281], [10.259, 4.262, 22.126], [0.744, 0.193, 14.689], [2.243, 2.511, 23.884], [1.882, 9.47, 13.354], [8.789, 4.259, 23.519], [6.126, 2.51, 22.42], [5.108, 2.577, 18.695], [9.936, 6.01, 23.942], [7.838, 7.826, 19.771], [9.282, 7.894, 18.147], [5.009, 4.259, 22.128], [2.285, 0.758, 21.928], [2.469, 2.789, 10.756], [0.874, 6.012, 22.416], [2.243, 9.514, 23.889], [3.537, 4.258, 23.516], [7.494, 2.513, 23.898], [7.537, 4.256, 21.935], [3.82, 1.028, 18.124], [2.463, 4.306, 19.801], [7.831, 4.231, 19.86], [7.537, 0.766, 21.935], [3.619, 2.518, 20.116], [7.536, 7.76, 21.934], [4.684, 9.51, 23.94], [3.537, 0.759, 23.514], [3.881, 4.264, 18.297], [6.123, 6.009, 22.418], [5.707, 0.219, 15.915], [3.538, 7.759, 23.517], [7.494, 9.514, 23.889], [3.658, 9.48, 19.728], [2.287, 4.262, 21.93], [1.14, 9.48, 20.138], [8.788, 7.76, 23.518], [9.937, 2.509, 23.939], [10.258, 0.76, 22.124], [8.869, 5.99, 19.777], [3.675, 6.031, 20.116], [4.684, 2.508, 23.942], [1.251, 0.95, 18.238], [5.441, 1.809, 14.004], [2.556, 0.724, 19.803], [7.494, 6.012, 23.891], [1.099, 2.534, 20.321], [6.406, 5.928, 20.292], [2.286, 7.76, 21.934], [0.874, 9.511, 22.414], [8.79, 0.76, 23.518], [1.055, 1.788, 13.179], [6.896, 3.157, 13.124], [2.513, 7.617, 12.3], [8.755, 5.751, 16.293], [1.247, 3.902, 18.107], [2.503, 0.72, 15.35], [4.08, 5.09, 15.068], [9.184, 0.817, 18.252], [5.178, 9.625, 17.997], [10.134, 5.94, 17.887], [2.466, 2.36, 16.704], [9.076, 3.966, 18.162], [6.412, 7.727, 18.349], [8.956, 9.526, 19.944], [1.305, 0.394, 11.519], [10.409, 4.094, 13.477], [4.11, 10.349, 14.212], [2.326, 3.672, 14.78], [5.5, 5.788, 16.598], [6.317, 4.773, 14.399], [4.872, 2.772, 16.423]]}, "structure_after_r2SCAN": {"cell_angstrom": [10.5, 10.5, 29.0], "elements": "Si O O O O O O O O O Si O Si O O Si Si Si O O O O Si O O O O O Si O O Si O O O Si Si O O O O O O O O Si O Si O O Si Si Si O Si Si Si Si O O Si O O Si O O O Si O O Si O O O Hf Hf Hf O O Hf Hf O O O O Hf O O O Hf O O Hf O O O Hf O O Hf Hf Hf O Hf O O O O Hf O Hf O O O Hf Hf O O O O Hf O Hf O Hf O O O O Hf O O O O O O O Hf O O O O Hf Hf O Ho Ho O O O Ho O Ce Ce Ho O O O Ho O Ho O O O O", "tags": "101111111000101100001001001001001111110001001000101111111000110011000111211211111111222211121212121221211221222221112122212122121222112111211222111111111111111111111", "positions_angstrom": [[4.754, 5.206, 11.641], [1.604, 3.578, 8.468], [8.553, 10.335, 10.051], [0.301, 1.628, 9.8], [6.366, 5.218, 11.259], [7.034, 10.117, 12.298], [4.629, 8.749, 12.606], [3.988, 6.1, 10.488], [5.509, 9.514, 10.292], [5.848, 6.997, 8.83], [1.526, 3.075, 6.934], [8.261, 9.441, 5.203], [8.385, 0.349, 11.738], [1.726, 1.472, 6.869], [8.78, 5.656, 11.985], [2.616, 7.781, 16.349], [8.939, 3.014, 5.849], [4.393, 4.19, 6.876], [9.164, 0.213, 7.326], [5.529, 4.785, 5.818], [4.623, 1.577, 9.966], [5.599, 0.946, 6.032], [9.341, 0.075, 5.709], [2.489, 6.649, 15.221], [7.541, 5.536, 7.388], [2.897, 3.779, 6.271], [3.328, 1.001, 12.08], [0.413, 10.182, 5.447], [8.28, 0.438, 8.647], [1.287, 7.973, 17.376], [4.138, 5.215, 8.109], [7.196, 8.347, 5.835], [0.065, 4.208, 10.632], [6.909, 7.674, 11.677], [1.324, 8.41, 10.367], [0.744, 3.001, 13.975], [2.146, 8.824, 9.07], [-0.24, 9.718, 15.876], [1.435, 9.415, 7.687], [3.192, 10.084, 5.799], [8.231, 4.339, 5.146], [9.715, 10.326, 12.464], [5.116, 2.912, 7.572], [6.744, 0.899, 8.362], [8.215, 6.638, 9.676], [7.1, 5.345, 5.828], [7.702, 2.66, 6.873], [7.386, 6.855, 8.331], [2.893, 10.134, 9.798], [7.171, 6.848, 5.148], [0.982, 3.076, 9.916], [4.302, 6.549, 8.965], [3.74, 2.257, 11.198], [8.127, 1.908, 11.652], [4.468, 10.51, 9.592], [7.592, 6.327, 11.174], [5.981, 8.996, 11.787], [1.708, 10.411, 6.43], [7.702, 8.119, 7.365], [9.097, 1.572, 5.058], [5.78, 1.749, 15.23], [4.0, 5.854, 12.882], [4.488, 10.1, 8.028], [6.295, 1.896, 7.17], [0.909, 6.159, 12.232], [3.429, 9.061, 15.823], [5.653, 8.899, 5.853], [4.717, 10.113, 6.418], [10.487, 3.394, 6.36], [4.666, 3.543, 11.692], [10.31, 5.049, 12.026], [3.242, 7.702, 8.578], [4.454, 6.031, 23.492], [0.926, 6.064, 19.602], [4.981, 5.968, 18.219], [5.893, 9.534, 21.965], [10.057, 2.472, 18.245], [7.208, 2.562, 15.201], [8.704, 2.515, 19.75], [7.564, 0.738, 19.403], [2.275, 7.709, 19.357], [0.127, 2.193, 15.274], [6.209, 0.998, 17.92], [6.153, 2.602, 19.886], [2.013, 6.033, 23.441], [0.643, 2.533, 21.96], [9.705, 9.533, 23.492], [4.778, 0.784, 21.674], [3.584, 7.39, 17.64], [10.145, 9.636, 17.904], [6.217, 9.578, 19.784], [10.027, 7.783, 21.677], [7.042, 4.62, 15.902], [4.78, 7.782, 21.679], [6.27, 4.208, 17.882], [10.029, 4.284, 21.676], [0.487, 0.177, 14.404], [2.013, 2.533, 23.433], [1.746, 9.439, 13.168], [8.559, 4.281, 23.069], [5.896, 2.533, 21.97], [4.899, 2.584, 18.279], [9.705, 6.032, 23.492], [7.631, 7.834, 19.349], [9.058, 7.915, 17.759], [4.779, 4.282, 21.678], [2.054, 0.78, 21.478], [2.387, 2.982, 10.739], [0.644, 6.034, 21.966], [2.013, 9.536, 23.439], [3.307, 4.28, 23.066], [7.264, 2.535, 23.448], [7.307, 4.278, 21.485], [3.615, 1.029, 17.733], [2.234, 4.314, 19.351], [7.617, 4.243, 19.431], [7.306, 0.788, 21.485], [3.393, 2.555, 19.671], [7.306, 7.782, 21.484], [4.454, 9.532, 23.489], [3.307, 0.781, 23.064], [3.632, 4.272, 17.786], [5.893, 6.031, 21.968], [5.534, 0.184, 15.57], [3.308, 7.781, 23.067], [7.263, 9.536, 23.439], [3.426, 9.465, 19.293], [2.057, 4.284, 21.48], [0.922, 9.482, 19.684], [8.558, 7.782, 23.068], [9.707, 2.531, 23.489], [10.027, 0.782, 21.674], [8.67, 5.983, 19.318], [3.463, 6.022, 19.684], [4.454, 2.53, 23.492], [1.035, 0.964, 17.815], [5.335, 1.737, 13.645], [2.33, 0.734, 19.376], [7.264, 6.034, 23.441], [0.867, 2.557, 19.855], [6.209, 5.948, 19.854], [2.056, 7.782, 21.483], [0.644, 9.533, 21.964], [8.559, 0.782, 23.068], [0.862, 1.8, 12.893], [6.802, 3.079, 12.878], [2.428, 7.521, 12.382], [8.576, 5.819, 15.84], [1.003, 3.938, 17.668], [2.268, 0.751, 15.036], [3.954, 4.98, 14.875], [8.965, 0.815, 17.826], [4.974, 9.617, 17.635], [9.942, 5.961, 17.456], [2.277, 2.346, 16.391], [8.792, 3.972, 17.636], [6.19, 7.73, 17.943], [8.732, 9.553, 19.557], [1.224, 0.27, 11.378], [10.213, 4.08, 13.331], [3.892, 10.37, 13.996], [2.149, 3.642, 14.519], [5.404, 5.81, 16.218], [6.167, 4.697, 14.084], [4.714, 2.749, 16.012]]}, "notes_on_the_results": {"known_limit": "Where our DFT code holds a lanthanide's 4f shell in the core, it uses pslibrary's PAW files with an added f projector. That projector was set by agreement with VASP, so a repeat in VASP isn't wholly independent. "}, "run_times": ["melt and quench of 2 cells with the learned potential PET-MAD, 64 runs (165 atoms): 2,097 to 5,542 s each on 4 vCPUs (AMD EPYC, Intel Xeon).", "r²SCAN relaxation in our DFT code, 128 runs (165 atoms): 341 to 6,477 s each on 16 vCPUs (AMD EPYC, Intel Xeon).", "HSE06 single point in our DFT code, 4 runs (165 atoms): 601 to 777 s each on 16 vCPUs (AMD EPYC)."]}